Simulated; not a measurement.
{"formula": "LiAsI4", "space_group": "C2/c", "property": "electric field gradients and quadrupole couplings", "method": {"name": "r²SCAN+rVV10", "program": "dft", "known_error": "In our tests on 74 crystals, 83 quadrupole couplings of various elements lay typically 10% from the measured ones, and within 25% four times in five, though small ones can be far off."}, "notes": ["The gradients are for atoms at rest. Vzz is the tensor's principal value of largest size. A coupling is the size of eQVzz/h, for the isotope's tabulated quadrupole moment Q (Stone, IAEA, INDC(NDS)-0833, 2021). A site's number counts its element's sites in the structure's order.", "Spin–orbit coupling is left out, which can move the gradients at and beside I. In our tests it moved some heavy elements' by next to nothing, and Bi's in Bi₂Se₃ by over half.", "The remaining notes are on the crystal's structure and ground state.", "The gap of a halide in r²SCAN+rVV10 is typically 25 to 35% too narrow, by our tests.", "With spin–orbit coupling a gap in r²SCAN+rVV10 is usually too narrow, so it needn't be nearer the real one than the gap without."], "structure": {"cell": {"a": 8.216, "b": 16.706, "c": 7.213, "beta": 124.15}, "sites": [["Li", "4e", 0, 0.0692, 0.25], ["As", "4e", 0, 0.5797, 0.25], ["I", "8f", 0.237, 0.3132, 0.7398], ["I", "8f", 0.2479, 0.4401, 0.2322]], "relaxed_in": "r²SCAN+rVV10", "starting_structure": "a calculated one from the Alexandria database"}, "values": {"sites": {"Li": {"Vzz_1e21_V_per_m2": 0.1, "asymmetry": 0.07, "isotope": "7Li", "quadrupole_coupling_size_MHz": 0.097, "highest_NQR_line_MHz": 0.048}, "As": {"Vzz_1e21_V_per_m2": 6.56, "asymmetry": 0.46, "isotope": "75As", "quadrupole_coupling_size_MHz": 49.3, "highest_NQR_line_MHz": 25.5}, "I1": {"Vzz_1e21_V_per_m2": 71.6, "asymmetry": 0.17, "Vzz_axis": "towards a neighbouring As", "isotope": "127I", "quadrupole_coupling_size_MHz": 1191, "highest_NQR_line_MHz": 355}, "I2": {"Vzz_1e21_V_per_m2": 37.2, "asymmetry": 0.57, "Vzz_axis": "towards a neighbouring As", "isotope": "127I", "quadrupole_coupling_size_MHz": 619, "highest_NQR_line_MHz": 176}}}, "ground_state": {"method": "r²SCAN+rVV10", "program": "dft", "energy_above_hull_meV_per_atom": 26, "magnetic_order": "none"}, "notes_on_the_results": {"notes": ["By Löwdin's projections, I1's p orbital along the axis of Vzz holds 1.38 electrons, and the two across it 1.92 each on average; I2's p orbital along the axis of Vzz holds 1.59 electrons, and the two across it 1.85 each on average. These counts move charge from anions to cations, so they compare only between sites with like neighbours, and to about 0.03 electron. In our tests such counts followed large changes of a gradient, but not always those of about 10%."]}, "run_times": {"this_property": ["r²SCAN+rVV10 single point with electric field gradients (12 atoms, 5×5×5 k-mesh): 25 s on 16 vCPUs (Intel Xeon).", "r²SCAN+rVV10 single point (12 atoms, 5×5×5 k-mesh): 9 s on 16 vCPUs (AMD EPYC).", "Together these used 9.1 vCPU-minutes."]}}